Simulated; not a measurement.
{"material": "amorphous Al₀.₆Sr₀.₄O₁.₃ on GaN", "family": "amorphous insulators on GaN and silicon carbide", "design": {"channel": "GaN", "host": "Al", "guest": "Sr", "share": 0.4, "nitrogen": 0}, "what": "one periodic stack of amorphous Al₀.₆Sr₀.₄O₁.₃ and GaN(0001), with two interfaces", "formula": "Al32Ga120Sr21H18N120O78", "method": "Quenched from the melt with the learned potential PET-MAD, and partly relaxed in r²SCAN with the channel's inner planes held. The barriers use this stack's line-up, HSE06 edges for the channel, and dielectric-dependent PBE0 edges for the vibrating glass. The channel is two mirrored halves, whose backs are capped with hydrogen and face each other across a gap.", "check_against_measurements": {"summary": "Barriers for holes were compared with 18 photoemission values from three groups, mostly of simple oxides on GaN. A change of insulator within one group's values was 0.63 eV off, against 1.03 eV for predicting no change, but among the metal oxides alone it was hardly better than predicting no change. Barriers for electrons failed the same check (1.6 eV off, no better than no change), and oxynitrides, the interface's own dipole and the other properties are unchecked.", "properties": {"barrier for holes": {"bar": "missed, with an error in a change of 0.63 eV, where 0.5 was allowed and predicting no change gives 1.03", "least_change_taken_as_resolved": "0.65 eV"}}, "failed": {"barrier for electrons": "an error in a change of 1.63 eV, against a bar of 0.50 and 1.60 for predicting no change"}}, "caveats": ["The hybrid's gaps of these glasses can miss those of real films by about 2 eV either way. Silica's is 9.9 eV against a measured 8.9 (Afanas'ev and Stesmans, 2000), and MgO's barriers on GaN are 2.3 eV for holes and 0.1 for electrons, against a measured 1.2 and 2.8 (Supardan and colleagues, 2019)."], "caution": "Some of these results are doubtful; see the notes after them.", "against_photoemission": "This very pair wasn't compared. In the check's Al₂O₃ on GaN, the insulator's conduction edge over the channel's valence edge is 0.13 eV above the median of 3 series of measurements (whose values span 0.8 eV), and the barrier for holes is within 0.1 eV of the median of 2 series of measurements (whose values span 0.8 eV). In the check's Al₀.₆₄Ti₀.₃₆O₁.₆₈ on GaN, the insulator's conduction edge over the channel's valence edge is 1.55 eV above one group's measured value, and the barrier for holes is 0.66 eV above one group's measured value. This design may miss by another amount.", "quench_ps": 13.8, "barriers_ev": {"electrons": 1.873, "holes": 1.13}, "r2scan_gap_at_one_k_point_ev": 2.125, "largest_force_left_ev_angstrom": 0.058, "structure_from_learned_potential": {"lattice_angstrom": [[9.567, 5.524, 0.0], [-9.567, 5.524, 0.0], [0.0, 0.0, 48.708]], "sites_fractional": [["Ga", 0.0053, 0.5037, 0.5742], ["Ga", 0.1726, 0.8396, 0.575], ["Ga", 0.0027, 0.0022, 0.5784], ["Ga", 0.1712, 0.341, 0.5764], ["Ga", 0.339, 0.6719, 0.5719], ["Ga", 0.3409, 0.1735, 0.5808], ["Ga", 0.5038, 0.5041, 0.5766], ["Ga", 0.6746, 0.8394, 0.5737], ["Ga", 0.509, 0.0082, 0.5768], ["Ga", 0.6709, 0.3398, 0.5755], ["Ga", 0.838, 0.6703, 0.5736], ["Ga", 0.8383, 0.1715, 0.5779], ["N", 0.1712, 0.6717, 0.5614], ["N", 0.3405, 0.0075, 0.5641], ["N", 0.1702, 0.1701, 0.5656], ["N", 0.3382, 0.5025, 0.5618], ["N", 0.5076, 0.841, 0.5625], ["N", 0.5023, 0.3376, 0.5636], ["N", 0.671, 0.6697, 0.5621], ["N", 0.8403, 0.007, 0.5633], ["N", 0.6734, 0.1732, 0.5626], ["N", 0.839, 0.5048, 0.5623], ["N", 0.0044, 0.8396, 0.5625], ["N", 0.0024, 0.3359, 0.5629], ["Ga", 0.1667, 0.6674, 0.5218], ["Ga", 0.335, 0.0021, 0.5236], ["Ga", 0.1676, 0.1667, 0.5243], ["Ga", 0.3339, 0.4991, 0.5222], ["Ga", 0.5014, 0.8355, 0.5222], ["Ga", 0.4994, 0.3331, 0.5234], ["Ga", 0.6665, 0.6662, 0.5222], ["Ga", 0.8354, 0.002, 0.523], ["Ga", 0.6679, 0.1674, 0.523], ["Ga", 0.8337, 0.5, 0.5223], ["Ga", 0.0008, 0.835, 0.5226], ["Ga", 0.9999, 0.3328, 0.5229], ["N", 0.0, 0.5, 0.5096], ["N", 0.1667, 0.8333, 0.5096], ["N", 0.0, 0.0, 0.5096], ["N", 0.1667, 0.3333, 0.5096], ["N", 0.3333, 0.6667, 0.5096], ["N", 0.3333, 0.1667, 0.5096], ["N", 0.5, 0.5, 0.5096], ["N", 0.6667, 0.8333, 0.5096], ["N", 0.5, 0.0, 0.5096], ["N", 0.6667, 0.3333, 0.5096], ["N", 0.8333, 0.6667, 0.5096], ["N", 0.8333, 0.1667, 0.5096], ["Ga", 0.0, 0.5, 0.4694], ["Ga", 0.1667, 0.8333, 0.4694], ["Ga", 0.0, 0.0, 0.4694], ["Ga", 0.1667, 0.3333, 0.4694], ["Ga", 0.3333, 0.6667, 0.4694], ["Ga", 0.3333, 0.1667, 0.4694], ["Ga", 0.5, 0.5, 0.4694], ["Ga", 0.6667, 0.8333, 0.4694], ["Ga", 0.5, 0.0, 0.4694], ["Ga", 0.6667, 0.3333, 0.4694], ["Ga", 0.8333, 0.6667, 0.4694], ["Ga", 0.8333, 0.1667, 0.4694], ["N", 0.1667, 0.6667, 0.4563], ["N", 0.3333, 1.0, 0.4563], ["N", 0.1667, 0.1667, 0.4563], ["N", 0.3333, 0.5, 0.4563], ["N", 0.5, 0.8333, 0.4563], ["N", 0.5, 0.3333, 0.4563], ["N", 0.6667, 0.6667, 0.4563], ["N", 0.8333, 1.0, 0.4563], ["N", 0.6667, 0.1667, 0.4563], ["N", 0.8333, 0.5, 0.4563], ["N", 0.0, 0.8333, 0.4563], ["N", 1.0, 0.3333, 0.4563], ["Ga", 0.1667, 0.6667, 0.4161], ["Ga", 0.3333, 1.0, 0.4161], ["Ga", 0.1667, 0.1667, 0.4161], ["Ga", 0.3333, 0.5, 0.4161], ["Ga", 0.5, 0.8333, 0.4161], ["Ga", 0.5, 0.3333, 0.4161], ["Ga", 0.6667, 0.6667, 0.4161], ["Ga", 0.8333, 1.0, 0.4161], ["Ga", 0.6667, 0.1667, 0.4161], ["Ga", 0.8333, 0.5, 0.4161], ["Ga", 0.0, 0.8333, 0.4161], ["Ga", 1.0, 0.3333, 0.4161], ["N", 0.0, 0.5, 0.4029], ["N", 0.1667, 0.8333, 0.4029], ["N", 0.0, 0.0, 0.4029], ["N", 0.1667, 0.3333, 0.4029], ["N", 0.3333, 0.6667, 0.4029], ["N", 0.3333, 0.1667, 0.4029], ["N", 0.5, 0.5, 0.4029], ["N", 0.6667, 0.8333, 0.4029], ["N", 0.5, 0.0, 0.4029], ["N", 0.6667, 0.3333, 0.4029], ["N", 0.8333, 0.6667, 0.4029], ["N", 0.8333, 0.1667, 0.4029], ["Ga", 0.0, 0.5, 0.3628], ["Ga", 0.1667, 0.8333, 0.3628], ["Ga", 0.0, 0.0, 0.3628], ["Ga", 0.1667, 0.3333, 0.3628], ["Ga", 0.3333, 0.6667, 0.3628], ["Ga", 0.3333, 0.1667, 0.3628], ["Ga", 0.5, 0.5, 0.3628], ["Ga", 0.6667, 0.8333, 0.3628], ["Ga", 0.5, 0.0, 0.3628], ["Ga", 0.6667, 0.3333, 0.3628], ["Ga", 0.8333, 0.6667, 0.3628], ["Ga", 0.8333, 0.1667, 0.3628], ["N", 0.1667, 0.6667, 0.3496], ["N", 0.3333, 1.0, 0.3496], ["N", 0.1667, 0.1667, 0.3496], ["N", 0.3333, 0.5, 0.3496], ["N", 0.5, 0.8333, 0.3496], ["N", 0.5, 0.3333, 0.3496], ["N", 0.6667, 0.6667, 0.3496], ["N", 0.8333, 1.0, 0.3496], ["N", 0.6667, 0.1667, 0.3496], ["N", 0.8333, 0.5, 0.3496], ["N", 0.0, 0.8333, 0.3496], ["N", 1.0, 0.3333, 0.3496], ["H", 0.3333, 1.0, 0.3287], ["H", 0.1667, 0.1667, 0.3287], ["H", 0.3333, 0.5, 0.3287], ["H", 0.5, 0.8333, 0.3287], ["H", 0.6667, 0.6667, 0.3287], ["H", 0.6667, 0.1667, 0.3287], ["H", 0.8333, 0.5, 0.3287], ["H", 0.0, 0.8333, 0.3287], ["H", 1.0, 0.3333, 0.3287], ["Ga", 0.9971, 0.4995, 0.9982], ["Ga", 0.1578, 0.8355, 0.9969], ["Ga", 0.9972, 0.0002, 0.0032], ["Ga", 0.1669, 0.3341, 0.0021], ["Ga", 0.332, 0.6697, 0.0001], ["Ga", 0.3343, 0.1715, 0.9996], ["Ga", 0.5, 0.5037, 0.0006], ["Ga", 0.6699, 0.8364, 0.002], ["Ga", 0.4982, 0.9994, 0.0076], ["Ga", 0.662, 0.3333, 0.9945], ["Ga", 0.8305, 0.6649, 0.9984], ["Ga", 0.8339, 0.1653, 0.0002], ["N", 0.1635, 0.67, 0.0113], ["N", 0.3297, 0.9997, 0.012], ["N", 0.1669, 0.1672, 0.0145], ["N", 0.3312, 0.5028, 0.0136], ["N", 0.5007, 0.8339, 0.0146], ["N", 0.5012, 0.3359, 0.0123], ["N", 0.668, 0.6691, 0.0137], ["N", 0.8314, 0.0019, 0.0148], ["N", 0.6665, 0.1686, 0.0119], ["N", 0.8288, 0.4953, 0.0114], ["N", 0.9958, 0.8321, 0.0136], ["N", 0.998, 0.3341, 0.0133], ["Ga", 0.1656, 0.667, 0.0522], ["Ga", 0.33, 0.9995, 0.0535], ["Ga", 0.1671, 0.167, 0.054], ["Ga", 0.3335, 0.5004, 0.0535], ["Ga", 0.5001, 0.8316, 0.0547], ["Ga", 0.5012, 0.3339, 0.0525], ["Ga", 0.6678, 0.6666, 0.0534], ["Ga", 0.8331, 0.0004, 0.0543], ["Ga", 0.6691, 0.1701, 0.0533], ["Ga", 0.8324, 0.4991, 0.0519], ["Ga", 0.9991, 0.8319, 0.0532], ["Ga", 0.0, 0.3342, 0.0533], ["N", 0.0, 0.5, 0.0665], ["N", 0.1667, 0.8333, 0.0665], ["N", 0.0, 0.0, 0.0665], ["N", 0.1667, 0.3333, 0.0665], ["N", 0.3333, 0.6667, 0.0665], ["N", 0.3333, 0.1667, 0.0665], ["N", 0.5, 0.5, 0.0665], ["N", 0.6667, 0.8333, 0.0665], ["N", 0.5, 0.0, 0.0665], ["N", 0.6667, 0.3333, 0.0665], ["N", 0.8333, 0.6667, 0.0665], ["N", 0.8333, 0.1667, 0.0665], ["Ga", 0.0, 0.5, 0.1066], ["Ga", 0.1667, 0.8333, 0.1066], ["Ga", 0.0, 0.0, 0.1066], ["Ga", 0.1667, 0.3333, 0.1066], ["Ga", 0.3333, 0.6667, 0.1066], ["Ga", 0.3333, 0.1667, 0.1066], ["Ga", 0.5, 0.5, 0.1066], ["Ga", 0.6667, 0.8333, 0.1066], ["Ga", 0.5, 0.0, 0.1066], ["Ga", 0.6667, 0.3333, 0.1066], ["Ga", 0.8333, 0.6667, 0.1066], ["Ga", 0.8333, 0.1667, 0.1066], ["N", 0.1667, 0.6667, 0.1198], ["N", 0.3333, 1.0, 0.1198], ["N", 0.1667, 0.1667, 0.1198], ["N", 0.3333, 0.5, 0.1198], ["N", 0.5, 0.8333, 0.1198], ["N", 0.5, 0.3333, 0.1198], ["N", 0.6667, 0.6667, 0.1198], ["N", 0.8333, 1.0, 0.1198], ["N", 0.6667, 0.1667, 0.1198], ["N", 0.8333, 0.5, 0.1198], ["N", 0.0, 0.8333, 0.1198], ["N", 1.0, 0.3333, 0.1198], ["Ga", 0.1667, 0.6667, 0.16], ["Ga", 0.3333, 1.0, 0.16], ["Ga", 0.1667, 0.1667, 0.16], ["Ga", 0.3333, 0.5, 0.16], ["Ga", 0.5, 0.8333, 0.16], ["Ga", 0.5, 0.3333, 0.16], ["Ga", 0.6667, 0.6667, 0.16], ["Ga", 0.8333, 1.0, 0.16], ["Ga", 0.6667, 0.1667, 0.16], ["Ga", 0.8333, 0.5, 0.16], ["Ga", 0.0, 0.8333, 0.16], ["Ga", 1.0, 0.3333, 0.16], ["N", 0.0, 0.5, 0.1731], ["N", 0.1667, 0.8333, 0.1731], ["N", 0.0, 0.0, 0.1731], ["N", 0.1667, 0.3333, 0.1731], ["N", 0.3333, 0.6667, 0.1731], ["N", 0.3333, 0.1667, 0.1731], ["N", 0.5, 0.5, 0.1731], ["N", 0.6667, 0.8333, 0.1731], ["N", 0.5, 0.0, 0.1731], ["N", 0.6667, 0.3333, 0.1731], ["N", 0.8333, 0.6667, 0.1731], ["N", 0.8333, 0.1667, 0.1731], ["Ga", 0.0, 0.5, 0.2133], ["Ga", 0.1667, 0.8333, 0.2133], ["Ga", 0.0, 0.0, 0.2133], ["Ga", 0.1667, 0.3333, 0.2133], ["Ga", 0.3333, 0.6667, 0.2133], ["Ga", 0.3333, 0.1667, 0.2133], ["Ga", 0.5, 0.5, 0.2133], ["Ga", 0.6667, 0.8333, 0.2133], ["Ga", 0.5, 0.0, 0.2133], ["Ga", 0.6667, 0.3333, 0.2133], ["Ga", 0.8333, 0.6667, 0.2133], ["Ga", 0.8333, 0.1667, 0.2133], ["N", 0.1667, 0.6667, 0.2264], ["N", 0.3333, 1.0, 0.2264], ["N", 0.1667, 0.1667, 0.2264], ["N", 0.3333, 0.5, 0.2264], ["N", 0.5, 0.8333, 0.2264], ["N", 0.5, 0.3333, 0.2264], ["N", 0.6667, 0.6667, 0.2264], ["N", 0.8333, 1.0, 0.2264], ["N", 0.6667, 0.1667, 0.2264], ["N", 0.8333, 0.5, 0.2264], ["N", 0.0, 0.8333, 0.2264], ["N", 1.0, 0.3333, 0.2264], ["H", 0.3333, 1.0, 0.2474], ["H", 0.1667, 0.1667, 0.2474], ["H", 0.3333, 0.5, 0.2474], ["H", 0.5, 0.8333, 0.2474], ["H", 0.6667, 0.6667, 0.2474], ["H", 0.6667, 0.1667, 0.2474], ["H", 0.8333, 0.5, 0.2474], ["H", 0.0, 0.8333, 0.2474], ["H", 1.0, 0.3333, 0.2474], ["O", 0.5047, 0.7437, 0.657], ["Al", 0.5901, 0.5409, 0.8596], ["Sr", 0.7089, 0.9799, 0.6538], ["O", 0.4571, 0.4023, 0.8398], ["O", 0.179, 0.8176, 0.8489], ["Sr", 0.0325, 0.8625, 0.6909], ["O", 0.9114, 0.6085, 0.7405], ["Sr", 0.1899, 0.6873, 0.9311], ["Sr", 0.5585, 0.2497, 0.8604], ["O", 0.7447, 0.2672, 0.8948], ["O", 0.0112, 0.4971, 0.6982], ["O", 0.4221, 0.05, 0.8886], ["O", 0.8865, 0.8793, 0.9238], ["O", 0.5143, 0.5337, 0.6142], ["O", 0.9185, 0.2514, 0.7931], ["O", 0.2888, 0.5627, 0.7092], ["Sr", 0.338, 0.9729, 0.6433], ["Al", 0.1135, 0.2455, 0.8915], ["O", 0.9479, 0.1711, 0.8718], ["Al", 0.8295, 0.8134, 0.6268], ["O", 0.8532, 0.159, 0.962], ["Al", 0.1287, 0.6468, 0.6787], ["Al", 0.0122, 0.2363, 0.7653], ["O", 0.8232, 0.1711, 0.6157], ["Sr", 0.9836, 0.8734, 0.7607], ["O", 0.422, 0.2306, 0.7718], ["O", 0.6819, 0.3426, 0.613], ["Al", 0.3858, 0.6031, 0.6773], ["O", 0.6766, 0.8163, 0.6126], ["Al", 0.3981, 0.6138, 0.8887], ["O", 0.7946, 0.8222, 0.7946], ["O", 0.527, 0.8064, 0.8025], ["O", 0.3484, 0.6662, 0.6101], ["O", 0.2069, 0.9785, 0.7967], ["Al", 0.146, 0.8207, 0.8142], ["Al", 0.4225, 0.585, 0.7369], ["O", 0.0596, 0.3833, 0.7451], ["O", 0.0051, 0.7168, 0.9126], ["Al", 0.635, 0.776, 0.7787], ["O", 0.2249, 0.804, 0.6953], ["O", 0.6612, 0.186, 0.6608], ["O", 0.1327, 0.2872, 0.6953], ["Al", 0.2741, 0.2146, 0.7541], ["O", 0.0081, 0.4744, 0.9604], ["O", 0.2892, 0.6824, 0.8846], ["O", 0.7503, 0.569, 0.6953], ["Al", 0.3778, 0.7837, 0.7844], ["O", 0.2205, 0.5834, 0.6591], ["O", 0.5995, 0.456, 0.8899], ["Al", 0.5167, 0.6946, 0.9516], ["O", 0.6431, 0.8916, 0.7525], ["O", 0.6725, 0.852, 0.9633], ["Sr", 0.4177, 0.8924, 0.8539], ["O", 0.9438, 0.9059, 0.8455], ["Al", 0.3875, 0.0727, 0.7897], ["O", 0.0134, 0.6794, 0.6597], ["Al", 0.8276, 0.9791, 0.9438], ["O", 0.417, 0.9488, 0.7702], ["O", 0.2171, 0.0721, 0.7313], ["Al", 0.1499, 0.1523, 0.9521], ["O", 0.1346, 0.8452, 0.9599], ["Sr", 0.674, 0.0774, 0.7863], ["Sr", 0.5699, 0.1001, 0.9279], ["Al", 0.1865, 0.5314, 0.6246], ["O", 0.2851, 0.4244, 0.8885], ["O", 0.7564, 0.0308, 0.9149], ["O", 0.5387, 0.0302, 0.6144], ["Al", 0.0024, 0.3193, 0.9505], ["Sr", 0.1592, 0.195, 0.6429], ["O", 0.6393, 0.3076, 0.9575], ["Al", 0.8505, 0.194, 0.8973], ["O", 0.0136, 0.3117, 0.9148], ["O", 0.7463, 0.6257, 0.8431], ["O", 0.1574, 0.1615, 0.9169], ["O", 0.1566, 0.8239, 0.6124], ["Al", 0.3363, 0.1103, 0.7028], ["O", 0.3732, 0.7098, 0.9636], ["Al", 0.6554, 0.1718, 0.697], ["Sr", 0.116, 0.5662, 0.8503], ["Sr", 0.3683, 0.4607, 0.7958], ["O", 0.5026, 0.6686, 0.9173], ["O", 0.2217, 0.7149, 0.8036], ["O", 0.539, 0.6517, 0.706], ["Sr", 0.7694, 0.8506, 0.8813], ["O", 0.1621, 0.2294, 0.7779], ["Sr", 0.4257, 0.8611, 0.7228], ["Al", 0.7793, 0.9734, 0.7281], ["O", 0.2287, 0.0621, 0.6737], ["Al", 0.86, 0.5059, 0.7104], ["O", 0.7358, 0.3272, 0.7162], ["O", 0.1677, 0.374, 0.6135], ["Al", 0.0083, 0.6754, 0.6247], ["O", 0.5268, 0.6595, 0.8636], ["O", 0.5041, 0.1013, 0.8177], ["O", 0.1931, 0.1932, 0.8632], ["Al", 0.5052, 0.6808, 0.624], ["O", 0.8254, 0.849, 0.7163], ["O", 0.3454, 0.3911, 0.7371], ["Sr", 0.429, 0.3768, 0.9269], ["O", 0.7114, 0.0453, 0.7039], ["O", 0.3111, 0.1791, 0.9628], ["Al", 0.3138, 0.3533, 0.6991], ["Al", 0.9707, 0.7957, 0.9409], ["O", 0.3455, 0.6585, 0.7591], ["O", 0.9197, 0.0763, 0.7492], ["Al", 0.1077, 0.4166, 0.7111], ["Al", 0.8595, 0.7635, 0.8226], ["O", 0.8561, 0.6793, 0.6129], ["Sr", 0.793, 0.4859, 0.9224], ["O", 0.5047, 0.5404, 0.9643], ["O", 0.1481, 0.3091, 0.9637], ["O", 0.5557, 0.6079, 0.7631], ["Sr", 0.0173, 0.5345, 0.7738], ["O", 0.3748, 0.4455, 0.6676], ["O", 0.9697, 0.9766, 0.6167], ["O", 0.8403, 0.6629, 0.9614], ["O", 0.9715, 0.717, 0.8042], ["O", 0.4338, 0.2927, 0.6998], ["Al", 0.7151, 0.7086, 0.6941], ["Al", 0.6837, 0.1965, 0.625], ["Sr", 0.0235, 0.1368, 0.8256], ["Sr", 0.1437, 0.9581, 0.8814], ["O", 0.4742, 0.0756, 0.704], ["O", 0.3462, 0.1813, 0.6182], ["O", 0.0354, 0.5374, 0.6127], ["O", 0.9906, 0.0162, 0.9654], ["Sr", 0.5974, 0.4242, 0.7384], ["Al", 0.2984, 0.3672, 0.8542], ["O", 0.7952, 0.8014, 0.6621], ["Sr", 0.5478, 0.3861, 0.6485], ["O", 0.2102, 0.4229, 0.8328]]}, "structure_after_r2scan": {"lattice_angstrom": [[9.567, 5.524, 0.0], [-9.567, 5.524, 0.0], [0.0, 0.0, 48.708]], "sites_fractional": [["Ga", 0.0025, 0.4997, 0.5742], ["Ga", 0.1688, 0.8347, 0.5759], ["Ga", 0.9984, 0.9974, 0.5782], ["Ga", 0.1685, 0.3358, 0.5761], ["Ga", 0.3358, 0.6678, 0.5722], ["Ga", 0.3377, 0.1688, 0.5808], ["Ga", 0.5016, 0.5011, 0.5765], ["Ga", 0.6714, 0.836, 0.574], ["Ga", 0.5057, 0.0042, 0.5769], ["Ga", 0.6681, 0.3359, 0.5758], ["Ga", 0.8357, 0.6666, 0.5738], ["Ga", 0.8354, 0.168, 0.5779], ["N", 0.1687, 0.6683, 0.5616], ["N", 0.3367, 0.0024, 0.5643], ["N", 0.1672, 0.1653, 0.5654], ["N", 0.3358, 0.4992, 0.5617], ["N", 0.5045, 0.837, 0.5626], ["N", 0.5, 0.3344, 0.5637], ["N", 0.6695, 0.6672, 0.5622], ["N", 0.8369, 0.0033, 0.5632], ["N", 0.6704, 0.1696, 0.5626], ["N", 0.8364, 0.5011, 0.5625], ["N", 0.0022, 0.8357, 0.5626], ["N", 1.0, 0.3325, 0.5627], ["Ga", 0.1665, 0.6673, 0.522], ["Ga", 0.3343, 0.0013, 0.5238], ["Ga", 0.1671, 0.166, 0.5243], ["Ga", 0.3336, 0.4988, 0.5223], ["Ga", 0.5011, 0.8351, 0.5224], ["Ga", 0.4991, 0.3328, 0.5236], ["Ga", 0.6664, 0.666, 0.5224], ["Ga", 0.8348, 0.0016, 0.5231], ["Ga", 0.6675, 0.167, 0.5231], ["Ga", 0.8333, 0.4996, 0.5224], ["Ga", 0.0007, 0.8346, 0.5228], ["Ga", 0.9996, 0.3324, 0.5229], ["N", 0.0, 0.5, 0.5096], ["N", 0.1667, 0.8333, 0.5096], ["N", 0.0, 0.0, 0.5096], ["N", 0.1667, 0.3333, 0.5096], ["N", 0.3333, 0.6667, 0.5096], ["N", 0.3333, 0.1667, 0.5096], ["N", 0.5, 0.5, 0.5096], ["N", 0.6667, 0.8333, 0.5096], ["N", 0.5, 0.0, 0.5096], ["N", 0.6667, 0.3333, 0.5096], ["N", 0.8333, 0.6667, 0.5096], ["N", 0.8333, 0.1667, 0.5096], ["Ga", 0.0, 0.5, 0.4694], ["Ga", 0.1667, 0.8333, 0.4694], ["Ga", 0.0, 0.0, 0.4694], ["Ga", 0.1667, 0.3333, 0.4694], ["Ga", 0.3333, 0.6667, 0.4694], ["Ga", 0.3333, 0.1667, 0.4694], ["Ga", 0.5, 0.5, 0.4694], ["Ga", 0.6667, 0.8333, 0.4694], ["Ga", 0.5, 0.0, 0.4694], ["Ga", 0.6667, 0.3333, 0.4694], ["Ga", 0.8333, 0.6667, 0.4694], ["Ga", 0.8333, 0.1667, 0.4694], ["N", 0.1667, 0.6667, 0.4563], ["N", 0.3333, 1.0, 0.4563], ["N", 0.1667, 0.1667, 0.4563], ["N", 0.3333, 0.5, 0.4563], ["N", 0.5, 0.8333, 0.4563], ["N", 0.5, 0.3333, 0.4563], ["N", 0.6667, 0.6667, 0.4563], ["N", 0.8333, 1.0, 0.4563], ["N", 0.6667, 0.1667, 0.4563], ["N", 0.8333, 0.5, 0.4563], ["N", 0.0, 0.8333, 0.4563], ["N", 1.0, 0.3333, 0.4563], ["Ga", 0.1667, 0.6667, 0.4161], ["Ga", 0.3333, 1.0, 0.4161], ["Ga", 0.1667, 0.1667, 0.4161], ["Ga", 0.3333, 0.5, 0.4161], ["Ga", 0.5, 0.8333, 0.4161], ["Ga", 0.5, 0.3333, 0.4161], ["Ga", 0.6667, 0.6667, 0.4161], ["Ga", 0.8333, 1.0, 0.4161], ["Ga", 0.6667, 0.1667, 0.4161], ["Ga", 0.8333, 0.5, 0.4161], ["Ga", 0.0, 0.8333, 0.4161], ["Ga", 1.0, 0.3333, 0.4161], ["N", 0.0, 0.5, 0.4029], ["N", 0.1667, 0.8333, 0.4029], ["N", 0.0, 0.0, 0.4029], ["N", 0.1667, 0.3333, 0.4029], ["N", 0.3333, 0.6667, 0.4029], ["N", 0.3333, 0.1667, 0.4029], ["N", 0.5, 0.5, 0.4029], ["N", 0.6667, 0.8333, 0.4029], ["N", 0.5, 0.0, 0.4029], ["N", 0.6667, 0.3333, 0.4029], ["N", 0.8333, 0.6667, 0.4029], ["N", 0.8333, 0.1667, 0.4029], ["Ga", 0.0, 0.5, 0.3628], ["Ga", 0.1667, 0.8333, 0.3628], ["Ga", 0.0, 0.0, 0.3628], ["Ga", 0.1667, 0.3333, 0.3628], ["Ga", 0.3333, 0.6667, 0.3628], ["Ga", 0.3333, 0.1667, 0.3628], ["Ga", 0.5, 0.5, 0.3628], ["Ga", 0.6667, 0.8333, 0.3628], ["Ga", 0.5, 0.0, 0.3628], ["Ga", 0.6667, 0.3333, 0.3628], ["Ga", 0.8333, 0.6667, 0.3628], ["Ga", 0.8333, 0.1667, 0.3628], ["N", 0.1667, 0.6667, 0.3496], ["N", 0.3333, 1.0, 0.3496], ["N", 0.1667, 0.1667, 0.3496], ["N", 0.3333, 0.5, 0.3496], ["N", 0.5, 0.8333, 0.3496], ["N", 0.5, 0.3333, 0.3496], ["N", 0.6667, 0.6667, 0.3496], ["N", 0.8333, 1.0, 0.3496], ["N", 0.6667, 0.1667, 0.3496], ["N", 0.8333, 0.5, 0.3496], ["N", 0.0, 0.8333, 0.3496], ["N", 1.0, 0.3333, 0.3496], ["H", 0.3333, 1.0, 0.3287], ["H", 0.1667, 0.1667, 0.3287], ["H", 0.3333, 0.5, 0.3287], ["H", 0.5, 0.8333, 0.3287], ["H", 0.6667, 0.6667, 0.3287], ["H", 0.6667, 0.1667, 0.3287], ["H", 0.8333, 0.5, 0.3287], ["H", 0.0, 0.8333, 0.3287], ["H", 1.0, 0.3333, 0.3287], ["Ga", 0.9977, 0.4978, 0.9978], ["Ga", 0.1576, 0.8327, 0.9967], ["Ga", 0.9958, 0.9979, 0.0035], ["Ga", 0.1671, 0.332, 0.0023], ["Ga", 0.3318, 0.6685, 0.9996], ["Ga", 0.3338, 0.1688, 0.0004], ["Ga", 0.4996, 0.5028, 0.9996], ["Ga", 0.6696, 0.8345, 0.0016], ["Ga", 0.498, 0.9978, 0.0076], ["Ga", 0.6606, 0.3304, 0.9944], ["Ga", 0.8305, 0.6616, 0.9983], ["Ga", 0.8334, 0.1642, 0.0001], ["N", 0.1636, 0.6681, 0.0114], ["N", 0.3291, 0.997, 0.0124], ["N", 0.1659, 0.165, 0.0148], ["N", 0.3317, 0.5018, 0.0133], ["N", 0.5008, 0.8322, 0.0144], ["N", 0.5011, 0.3356, 0.0122], ["N", 0.6677, 0.667, 0.0133], ["N", 0.8302, 0.0001, 0.0148], ["N", 0.6662, 0.1673, 0.0121], ["N", 0.8289, 0.4926, 0.0114], ["N", 0.9956, 0.8301, 0.0135], ["N", 0.9985, 0.3328, 0.0133], ["Ga", 0.1655, 0.6666, 0.0521], ["Ga", 0.3298, 0.9991, 0.0535], ["Ga", 0.1668, 0.1668, 0.0541], ["Ga", 0.3336, 0.5004, 0.0532], ["Ga", 0.5001, 0.8313, 0.0545], ["Ga", 0.5014, 0.3345, 0.0524], ["Ga", 0.6676, 0.6662, 0.0531], ["Ga", 0.8328, 0.0003, 0.0542], ["Ga", 0.6691, 0.17, 0.0532], ["Ga", 0.8325, 0.4986, 0.0518], ["Ga", 0.999, 0.8316, 0.0531], ["Ga", 0.0, 0.3341, 0.0532], ["N", 0.0, 0.5, 0.0665], ["N", 0.1667, 0.8333, 0.0665], ["N", 0.0, 0.0, 0.0665], ["N", 0.1667, 0.3333, 0.0665], ["N", 0.3333, 0.6667, 0.0665], ["N", 0.3333, 0.1667, 0.0665], ["N", 0.5, 0.5, 0.0665], ["N", 0.6667, 0.8333, 0.0665], ["N", 0.5, 0.0, 0.0665], ["N", 0.6667, 0.3333, 0.0665], ["N", 0.8333, 0.6667, 0.0665], ["N", 0.8333, 0.1667, 0.0665], ["Ga", 0.0, 0.5, 0.1066], ["Ga", 0.1667, 0.8333, 0.1066], ["Ga", 0.0, 0.0, 0.1066], ["Ga", 0.1667, 0.3333, 0.1066], ["Ga", 0.3333, 0.6667, 0.1066], ["Ga", 0.3333, 0.1667, 0.1066], ["Ga", 0.5, 0.5, 0.1066], ["Ga", 0.6667, 0.8333, 0.1066], ["Ga", 0.5, 0.0, 0.1066], ["Ga", 0.6667, 0.3333, 0.1066], ["Ga", 0.8333, 0.6667, 0.1066], ["Ga", 0.8333, 0.1667, 0.1066], ["N", 0.1667, 0.6667, 0.1198], ["N", 0.3333, 1.0, 0.1198], ["N", 0.1667, 0.1667, 0.1198], ["N", 0.3333, 0.5, 0.1198], ["N", 0.5, 0.8333, 0.1198], ["N", 0.5, 0.3333, 0.1198], ["N", 0.6667, 0.6667, 0.1198], ["N", 0.8333, 1.0, 0.1198], ["N", 0.6667, 0.1667, 0.1198], ["N", 0.8333, 0.5, 0.1198], ["N", 0.0, 0.8333, 0.1198], ["N", 1.0, 0.3333, 0.1198], ["Ga", 0.1667, 0.6667, 0.16], ["Ga", 0.3333, 1.0, 0.16], ["Ga", 0.1667, 0.1667, 0.16], ["Ga", 0.3333, 0.5, 0.16], ["Ga", 0.5, 0.8333, 0.16], ["Ga", 0.5, 0.3333, 0.16], ["Ga", 0.6667, 0.6667, 0.16], ["Ga", 0.8333, 1.0, 0.16], ["Ga", 0.6667, 0.1667, 0.16], ["Ga", 0.8333, 0.5, 0.16], ["Ga", 0.0, 0.8333, 0.16], ["Ga", 1.0, 0.3333, 0.16], ["N", 0.0, 0.5, 0.1731], ["N", 0.1667, 0.8333, 0.1731], ["N", 0.0, 0.0, 0.1731], ["N", 0.1667, 0.3333, 0.1731], ["N", 0.3333, 0.6667, 0.1731], ["N", 0.3333, 0.1667, 0.1731], ["N", 0.5, 0.5, 0.1731], ["N", 0.6667, 0.8333, 0.1731], ["N", 0.5, 0.0, 0.1731], ["N", 0.6667, 0.3333, 0.1731], ["N", 0.8333, 0.6667, 0.1731], ["N", 0.8333, 0.1667, 0.1731], ["Ga", 0.0, 0.5, 0.2133], ["Ga", 0.1667, 0.8333, 0.2133], ["Ga", 0.0, 0.0, 0.2133], ["Ga", 0.1667, 0.3333, 0.2133], ["Ga", 0.3333, 0.6667, 0.2133], ["Ga", 0.3333, 0.1667, 0.2133], ["Ga", 0.5, 0.5, 0.2133], ["Ga", 0.6667, 0.8333, 0.2133], ["Ga", 0.5, 0.0, 0.2133], ["Ga", 0.6667, 0.3333, 0.2133], ["Ga", 0.8333, 0.6667, 0.2133], ["Ga", 0.8333, 0.1667, 0.2133], ["N", 0.1667, 0.6667, 0.2264], ["N", 0.3333, 1.0, 0.2264], ["N", 0.1667, 0.1667, 0.2264], ["N", 0.3333, 0.5, 0.2264], ["N", 0.5, 0.8333, 0.2264], ["N", 0.5, 0.3333, 0.2264], ["N", 0.6667, 0.6667, 0.2264], ["N", 0.8333, 1.0, 0.2264], ["N", 0.6667, 0.1667, 0.2264], ["N", 0.8333, 0.5, 0.2264], ["N", 0.0, 0.8333, 0.2264], ["N", 1.0, 0.3333, 0.2264], ["H", 0.3333, 1.0, 0.2474], ["H", 0.1667, 0.1667, 0.2474], ["H", 0.3333, 0.5, 0.2474], ["H", 0.5, 0.8333, 0.2474], ["H", 0.6667, 0.6667, 0.2474], ["H", 0.6667, 0.1667, 0.2474], ["H", 0.8333, 0.5, 0.2474], ["H", 0.0, 0.8333, 0.2474], ["H", 1.0, 0.3333, 0.2474], ["O", 0.4974, 0.735, 0.6576], ["Al", 0.5965, 0.5169, 0.8601], ["Sr", 0.7119, 0.9768, 0.6546], ["O", 0.4611, 0.3698, 0.8425], ["O", 0.1655, 0.794, 0.8485], ["Sr", 0.023, 0.8411, 0.6937], ["O", 0.9337, 0.6358, 0.7323], ["Sr", 0.1994, 0.6838, 0.9278], ["Sr", 0.5611, 0.225, 0.8618], ["O", 0.7467, 0.252, 0.8958], ["O", 0.0007, 0.4781, 0.6978], ["O", 0.4238, 0.0212, 0.8902], ["O", 0.8885, 0.8651, 0.9241], ["O", 0.5112, 0.5296, 0.614], ["O", 0.9128, 0.223, 0.7965], ["O", 0.2682, 0.5202, 0.7084], ["Sr", 0.3325, 0.9545, 0.6448], ["Al", 0.1182, 0.2338, 0.8924], ["O", 0.9577, 0.1716, 0.8717], ["Al", 0.8225, 0.8043, 0.6269], ["O", 0.8506, 0.1589, 0.9621], ["Al", 0.1217, 0.6288, 0.6788], ["Al", 0.003, 0.2199, 0.7672], ["O", 0.818, 0.1648, 0.6155], ["Sr", 0.9743, 0.8693, 0.7612], ["O", 0.413, 0.2174, 0.7725], ["O", 0.6758, 0.3345, 0.6132], ["Al", 0.3755, 0.5905, 0.6773], ["O", 0.6707, 0.8106, 0.6128], ["Al", 0.3989, 0.5959, 0.8879], ["O", 0.7775, 0.7964, 0.7942], ["O", 0.5133, 0.7868, 0.8023], ["O", 0.3421, 0.6568, 0.6103], ["O", 0.2041, 0.9684, 0.7982], ["Al", 0.1369, 0.8053, 0.814], ["Al", 0.4003, 0.564, 0.7373], ["O", 0.0401, 0.3594, 0.7453], ["O", 0.0061, 0.703, 0.9125], ["Al", 0.62, 0.7558, 0.7786], ["O", 0.2327, 0.7875, 0.6932], ["O", 0.6591, 0.1768, 0.6611], ["O", 0.1101, 0.2588, 0.6939], ["Al", 0.2627, 0.1958, 0.7541], ["O", 0.0104, 0.4713, 0.9602], ["O", 0.281, 0.6514, 0.8811], ["O", 0.7277, 0.5535, 0.6941], ["Al", 0.3709, 0.7722, 0.7835], ["O", 0.2124, 0.5686, 0.6587], ["O", 0.611, 0.4432, 0.8914], ["Al", 0.515, 0.6914, 0.9505], ["O", 0.6334, 0.8767, 0.753], ["O", 0.6728, 0.846, 0.9629], ["Sr", 0.4042, 0.8677, 0.8535], ["O", 0.9248, 0.8788, 0.8457], ["Al", 0.3839, 0.0606, 0.7906], ["O", 0.999, 0.6573, 0.661], ["Al", 0.8311, 0.9662, 0.9436], ["O", 0.4143, 0.9405, 0.7705], ["O", 0.2079, 0.0549, 0.7312], ["Al", 0.1487, 0.1458, 0.9528], ["O", 0.1334, 0.836, 0.9597], ["Sr", 0.6705, 0.0572, 0.7894], ["Sr", 0.5778, 0.0816, 0.9286], ["Al", 0.1802, 0.5183, 0.6245], ["O", 0.2948, 0.4062, 0.8899], ["O", 0.7672, 0.0219, 0.9149], ["O", 0.5329, 0.0239, 0.6145], ["Al", 0.004, 0.3149, 0.9509], ["Sr", 0.1511, 0.1789, 0.6431], ["O", 0.6314, 0.2982, 0.9576], ["Al", 0.8586, 0.1863, 0.8977], ["O", 0.0192, 0.3039, 0.9155], ["O", 0.7402, 0.589, 0.8396], ["O", 0.1556, 0.1468, 0.918], ["O", 0.1486, 0.8129, 0.6133], ["Al", 0.3237, 0.0987, 0.7021], ["O", 0.3734, 0.7082, 0.9632], ["Al", 0.6498, 0.1669, 0.6973], ["Sr", 0.1161, 0.535, 0.8452], ["Sr", 0.3844, 0.4184, 0.7977], ["O", 0.5042, 0.6864, 0.9156], ["O", 0.2144, 0.7028, 0.8022], ["O", 0.5212, 0.6385, 0.7061], ["Sr", 0.7564, 0.8294, 0.8829], ["O", 0.1521, 0.208, 0.7783], ["Sr", 0.4318, 0.8621, 0.7225], ["Al", 0.7693, 0.9625, 0.7289], ["O", 0.2142, 0.0372, 0.6735], ["Al", 0.852, 0.5035, 0.7069], ["O", 0.731, 0.3263, 0.7153], ["O", 0.1618, 0.3617, 0.6132], ["Al", 0.0008, 0.6635, 0.6257], ["O", 0.5302, 0.6322, 0.8638], ["O", 0.4993, 0.0854, 0.8186], ["O", 0.1921, 0.1712, 0.8648], ["Al", 0.5001, 0.6748, 0.6246], ["O", 0.8099, 0.8377, 0.7157], ["O", 0.3297, 0.3694, 0.7374], ["Sr", 0.4402, 0.3539, 0.9288], ["O", 0.7023, 0.0386, 0.7052], ["O", 0.3075, 0.1683, 0.9638], ["Al", 0.2948, 0.3444, 0.6987], ["Al", 0.9707, 0.7798, 0.9407], ["O", 0.3279, 0.6544, 0.7558], ["O", 0.9097, 0.0621, 0.75], ["Al", 0.0825, 0.3842, 0.7107], ["Al", 0.8475, 0.74, 0.8216], ["O", 0.8519, 0.672, 0.6131], ["Sr", 0.8016, 0.4704, 0.9227], ["O", 0.5007, 0.5357, 0.9629], ["O", 0.1485, 0.3035, 0.9641], ["O", 0.5332, 0.5881, 0.763], ["Sr", 0.0469, 0.562, 0.7644], ["O", 0.3597, 0.4322, 0.6664], ["O", 0.9612, 0.9674, 0.6162], ["O", 0.8395, 0.6507, 0.9615], ["O", 0.9664, 0.7096, 0.8013], ["O", 0.4129, 0.2799, 0.6982], ["Al", 0.6992, 0.698, 0.6937], ["Al", 0.6781, 0.1886, 0.6253], ["Sr", 0.0259, 0.1188, 0.8265], ["Sr", 0.1278, 0.9314, 0.8814], ["O", 0.4686, 0.0744, 0.7039], ["O", 0.3408, 0.1723, 0.6181], ["O", 0.0307, 0.5285, 0.6127], ["O", 0.987, 0.0135, 0.9658], ["Sr", 0.5788, 0.4063, 0.7357], ["Al", 0.3042, 0.3433, 0.8558], ["O", 0.7841, 0.7891, 0.6619], ["Sr", 0.5342, 0.3749, 0.648], ["O", 0.2232, 0.399, 0.8327]]}, "definitions": "The barrier for holes is the channel's valence edge less the insulator's, and that for electrons is the insulator's conduction edge less the channel's. By our own rule, the glass's valence edge passes over one filled level for every 20 anions, which in oxides usually puts it 0.2 to 0.7 eV under the highest, and with nitrogen can put it further. Its conduction edge passes over up to as many empty levels that are spread over fewer than ten atoms.", "notes_on_the_results": {"known_limit": "Against 12 measured cases on GaN and SiC, ten of this method's conduction edges were within about 0.8 eV, as often high as low. MgO's was about 3 eV too low, and that of an oxide of Al and Ti 1.5 eV too high. So a change in the barrier for electrons between insulators was no better than predicting none. "}, "run_times": ["r²SCAN and HSE06 on the channel's crystal (4 atoms): 11 s on 16 vCPUs (Intel Xeon).", "melt, quench and vibrations of the glass with PET-MAD, 6 runs (115 atoms): 1,566 to 2,793 s each on 4 vCPUs (AMD EPYC).", "r²SCAN relaxation of the glass in the DFT code, 6 runs (115 atoms): 110 to 306 s each on 16 vCPUs (AMD EPYC, Intel Xeon).", "levels of the glass in the DFT code, once with HSE06 and twice with dielectric-dependent PBE0, 6 runs (115 atoms): 234 to 694 s each on 16 vCPUs (AMD EPYC, Intel Xeon).", "melt and quench of the insulator on the channel with PET-MAD, 10 runs (299 atoms): 1,103 to 1,937 s each on 16 vCPUs (AMD EPYC).", "r²SCAN relaxation of the stack in the DFT code, 10 runs (389 atoms): 391 to 664 s each on 16 vCPUs (AMD EPYC, Intel Xeon)."]}